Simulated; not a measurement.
{"formula": "Ni2SbAs", "space_group": "Pbcm", "property": "orbital make-up of the electronic states", "method": {"name": "r²SCAN, with Löwdin's projections of the states", "program": "our DFT code", "known_error": "In our tests on 61 crystals, our DFT code and VASP agreed within 0.05 eV on a centre and 1 point on a share nine times in ten, but another choice of orbitals often changes a share by 10 to 60% of itself, and typically moves a centre by 0.1 eV, or by 0.3 for an early metal's d and 0.7 for a metal's p."}, "notes": ["Our DFT code projects the states on free atoms' orbitals, made orthogonal by Löwdin's method, and our own script averages over energy, so counts and shares are approximate.", "A shell's centre is the mean energy of the middle 80% of its filled states, over all its element's atoms, and its marks are the means around their 10% and 90% points. Its count includes its share of the bonds, so a formally empty shell has one too.", "Energies are from the Fermi level, and states are counted down to −12 eV, or −17 for Sb 5s, Sb 5p, As 4s and As 4p. A shell may have gaps between its marks, so its centre is a mean and needn't be a level. Weight in a distant band can pull a mark far out, and the centre too.", "Densities of states are of both spins, and are converged to about 5%, except beside narrow peaks and in dips. Those at the Fermi level are averaged over about 0.1 eV, so beside a steep edge they take in its tail.", "The rest of the states lies in shells that aren't named, such as most elements' outer s, or in no orbital, as between the atoms. Most metals' empty p shells aren't projected on, so their neighbours' counts and shares take in part of that weight.", "These states are calculated without spin–orbit coupling, which would split Sb 5p."], "values": {"filled_shells": {"Ni 3d": {"electrons_per_atom": 8.9, "centre_eV": -2.37, "lower_mark_eV": -4.1, "upper_mark_eV": -1.0}, "Sb 5s": {"electrons_per_atom": 1.7, "centre_eV": -10.06, "lower_mark_eV": -12.2, "upper_mark_eV": -4.5}, "Sb 5p": {"electrons_per_atom": 3.4, "centre_eV": -4.25, "lower_mark_eV": -7.7, "upper_mark_eV": -1.3}, "As 4s": {"electrons_per_atom": 1.7, "centre_eV": -11.7, "lower_mark_eV": -13.3, "upper_mark_eV": -6.6}, "As 4p": {"electrons_per_atom": 3.7, "centre_eV": -4.27, "lower_mark_eV": -6.8, "upper_mark_eV": -1.3}}, "states_at_the_fermi_level_per_eV_per_atom": 0.46, "mean_states_per_eV_per_atom_in_ranges_from_the_fermi_level": {"−1.5 to 0 eV": 0.7, "−0.3 to 0 eV": 0.52, "0 to 0.3 eV": 0.5, "0 to 1.5 eV": 0.45}, "shares_at_the_fermi_level_percent": {"Ni 3d": 51, "As 4p": 19, "Sb 5p": 16, "As 4s": 4, "Sb 5s": 4, "the rest": 5}, "states_at_the_fermi_level_per_eV_per_atom_of_its_element": {"Ni 3d": 0.48, "Sb 5s": 0.075, "Sb 5p": 0.3, "As 4s": 0.075, "As 4p": 0.36}}, "structure": {"cell": {"a": 7.504, "b": 6.556, "c": 5.076}, "sites": [["Ni", "4c", 0.1061, 0.25, 0], ["Ni", "4c", 0.6457, 0.25, 0], ["Sb", "4d", 0.3733, 0.0886, 0.25], ["As", "4d", 0.122, 0.5764, 0.25]], "relaxed_in": "r²SCAN", "starting_structure": "a calculated one from the Alexandria database"}, "ground_state": {"method": "r²SCAN", "program": "our DFT code", "energy_above_hull_meV_per_atom": 23, "magnetic_order": "none"}, "notes_on_the_results": {"notes": ["Within 1.5 eV of the Fermi level the density of states, per eV and atom and averaged over about 0.1 eV, is highest (1.69) at the lower end of that range. Within 1.5 eV of the Fermi level it is lowest (0.36) at +0.85 eV."]}, "run_times": {"this_property": ["Our DFT code, r²SCAN single point with density of states (16 atoms, 210 k-points, 1,170-point k-mesh for the density of states): 80 s on 16 vCPUs (Intel Xeon)."]}}